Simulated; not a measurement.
{"formula": "YbPd2As2", "space_group": "I4/mmm", "property": "Bader charges", "method": {"name": "r²SCAN, with Bader's analysis of the density", "program": "our DFT code", "known_error": "In our tests on over 100 crystals, our DFT code's and VASP's mean charges of an element differed by 0.01 e in the median, and by about 0.3 e at most, in perchlorates, where our DFT code's match a calculation with all the electrons."}, "notes": ["A Bader charge is not an oxidation state: in a salt it's usually smaller, and in an alloy it also counts how the atoms share the space.", "Our own script averages the atoms' charges, and gives any maximum of the density on a bond between two like atoms of a non-metal or metalloid to those atoms.", "Electrons between the atoms, as in an electride, count as an atom's unless the density has a maximum there.", "The values leave out spin–orbit coupling.", "The remaining notes are on the crystal's structure and ground state.", "r²SCAN binds trivalent Yb too weakly, by about 0.6 eV for each Yb atom beyond its usual error, and divalent YbCl₂ by 0.4, in our tests against measurement. It also puts Yb's filled 4f levels too high, which narrows the gap of a compound of divalent Yb or closes it."], "caution": "The crystal's structure or ground state is in some doubt; see the notes after the results.", "structure": {"cell": {"a": 4.249, "c": 10.298}, "sites": [["Yb", "2a", 0, 0, 0], ["Pd", "4d", 0, 0.5, 0.25], ["As", "4e", 0, 0, 0.3819]], "relaxed_in": "r²SCAN", "starting_structure": "a calculated one from the Open Quantum Materials Database"}, "values": {"mean_charges_e": {"Yb": 1.51, "Pd": -0.34, "As": -0.42}, "mean_basin_volumes_Å3": {"Yb": 16.7, "Pd": 18.4, "As": 19.7}}, "ground_state": {"method": "r²SCAN", "program": "our DFT code", "energy_above_hull_meV_per_atom": 33, "magnetic_order": "none"}, "notes_on_the_results": {"notes": ["The remaining notes are on the crystal's structure and ground state.", "Spin–orbit coupling takes the ground state's density of states at the Fermi level from 0.48 to 0.73 per eV per atom. So large a change may come from a sharp peak, and is then unreliable."]}, "run_times": {"this_property": ["Our DFT code, r²SCAN single point with Bader charges (5 atoms, 972 k-points): 24 s on 4 vCPUs (Intel Xeon)."]}}